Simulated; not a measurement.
{"formula": "CuInZrS3", "space_group": "Cmcm", "property": "phonon spectrum", "method": {"name": "harmonic phonons by finite displacements in r²SCAN", "program": "Our DFT code for the forces and phonopy 4.13 for the interpolation, with our own scripts for the force constants and sums", "known_error": "In our tests of r²SCAN, 11 of 136 crystals with a measured structure had an imaginary mode, and in 7 crystals whose lowest mode was at 20i to 73i cm⁻¹, VASP's lay within 9 cm⁻¹ of it."}, "notes": ["The force constants are from frozen waves at 6 distinct wavevectors, on a superlattice that is at least 7 Å across.", "The LO–TO splitting is from Born charges and ε∞ found by perturbation theory in our DFT code with r²SCAN.", "The zone's boundary is listed only where a wave doubles the cell.", "The dispersion's lines are in the reciprocal axes of the conventional cell, and run from Γ up to the wave that doubles the primitive cell. A point with * is interpolated, which is least sure for the lowest branches, and can make a real mode imaginary. At ζ = 0 the longitudinal modes have their shift for that direction. On a superlattice under 10 Å across, a low mode with * can be off by half or more, as one was in our test of HfVGe. A mode with * that lies below the lowest calculated one may be the interpolation's own error.", "A negative frequency is an imaginary one.", "Wavevectors q are in the reciprocal axes of the conventional cell. After ≡ comes the shortest equivalent one.", "The remaining notes are on the crystal's structure and ground state.", "r²SCAN puts Cu's and Ag's filled d levels too high, so such a compound's gap is typically 0.6 to 1.1 eV too narrow, and can close."], "caution": "Some of these results are doubtful; see the notes after them.", "values": {"has_imaginary_modes": true, "most_imaginary_frequency_cm-1": -18, "most_imaginary_at": "q = (1/2, 1/2, 0)", "highest_frequency_cm-1": 339, "optical_frequencies_at_gamma_cm-1": [17, 24, 29, 46, 46, 59, 73, 82, 82, 83, 88, 101, 112, 118, 148, 150, 176, 211, 216, 224, 237, 243, 247, 247, 262, 264, 265, 273, 293, 299, 309, 313, 339], "frequencies_at_zone_boundary_cm-1": {"q = (1/2, 1/2, 0)": [-18, -15, 32, 36, 60, 71, 81, 86, 88, 89, 93, 101, 103, 109, 111, 172, 179, 183, 213, 222, 223, 229, 236, 241, 243, 248, 255, 263, 263, 281, 289, 295, 297, 297, 302, 336], "q = (1/2, 1/2, 1/2)": [-17, -17, 34, 34, 66, 66, 88, 88, 89, 89, 106, 106, 106, 106, 138, 138, 182, 182, 212, 212, 228, 228, 242, 242, 251, 251, 259, 259, 270, 270, 296, 296, 299, 299, 318, 318], "q = (1, 0, 0) ≡ (0, 1, 0)": [16, 18, 21, 25, 34, 41, 42, 62, 73, 76, 82, 83, 92, 94, 101, 113, 117, 150, 153, 179, 212, 219, 222, 237, 241, 244, 246, 253, 262, 269, 279, 294, 309, 312, 325, 338], "q = (0, 0, 1/2)": [22, 22, 23, 23, 40, 40, 53, 53, 65, 65, 84, 84, 95, 95, 109, 109, 148, 148, 149, 149, 221, 221, 246, 246, 247, 247, 255, 255, 269, 269, 292, 292, 305, 305, 337, 337], "q = (1, 0, 1/2) ≡ (0, 1, 1/2)": [24, 24, 24, 24, 47, 47, 60, 60, 63, 63, 83, 83, 96, 96, 109, 109, 150, 150, 151, 151, 221, 221, 237, 237, 245, 245, 250, 250, 267, 267, 293, 293, 312, 312, 330, 330]}, "dispersion_cm-1": {"(ζ, 0, 0)": {"ζ = 0": [0, 0, 0, 17, 24, 36, 46, 46, 59, 73, 82, 83, 84, 88, 101, 112, 118, 150, 176, 211, 216, 224, 237, 243, 244, 247, 262, 264, 265, 273, 281, 293, 299, 309, 313, 339], "ζ = 5/12*": [-19, 6, 31, 37, 63, 68, 79, 83, 88, 92, 97, 103, 103, 108, 109, 172, 176, 181, 211, 222, 227, 229, 234, 236, 244, 250, 252, 262, 262, 278, 291, 296, 297, 299, 300, 335], "ζ = 1/2*": [-18, -14, 30, 37, 62, 69, 81, 86, 88, 89, 93, 101, 103, 109, 111, 172, 179, 183, 212, 223, 227, 229, 233, 236, 243, 253, 255, 259, 265, 280, 289, 295, 297, 298, 302, 336], "ζ = 1": [16, 18, 21, 25, 34, 41, 42, 62, 73, 76, 82, 83, 92, 94, 101, 113, 117, 150, 153, 179, 212, 219, 222, 237, 241, 244, 246, 253, 262, 269, 279, 294, 309, 312, 325, 338]}, "(0, ζ, 0)": {"ζ = 0": [0, 0, 0, 17, 24, 29, 46, 46, 73, 82, 82, 83, 88, 101, 104, 113, 118, 148, 150, 177, 211, 216, 224, 237, 243, 247, 247, 262, 264, 270, 278, 293, 309, 313, 325, 339], "ζ = 1/2*": [13, 17, 19, 25, 34, 39, 39, 44, 74, 82, 82, 83, 87, 101, 101, 113, 118, 150, 151, 178, 212, 218, 223, 237, 242, 245, 247, 257, 262, 272, 278, 293, 309, 312, 325, 339], "ζ = 1": [16, 18, 21, 25, 34, 41, 42, 62, 73, 76, 82, 83, 92, 94, 101, 113, 117, 150, 153, 179, 212, 219, 222, 237, 241, 244, 246, 253, 262, 269, 279, 294, 309, 312, 325, 338]}, "(0, 0, ζ)": {"ζ = 0": [0, 0, 0, 24, 25, 29, 46, 46, 59, 73, 82, 83, 88, 88, 112, 118, 136, 148, 150, 176, 216, 224, 237, 243, 247, 247, 260, 264, 265, 273, 287, 293, 299, 313, 329, 339], "ζ = 1/4*": [11, 19, 23, 24, 35, 40, 44, 58, 61, 68, 75, 83, 84, 100, 110, 116, 139, 149, 149, 166, 218, 223, 240, 245, 247, 247, 257, 262, 267, 271, 289, 294, 301, 310, 332, 339], "ζ = 1/2": [22, 22, 23, 23, 40, 40, 53, 53, 65, 65, 84, 84, 95, 95, 109, 109, 148, 148, 149, 149, 221, 221, 246, 246, 247, 247, 255, 255, 269, 269, 292, 292, 305, 305, 337, 337]}}, "density_of_states": {"bin_width_cm-1": 20, "percent_of_modes": [2, 7, 5, 6, 9, 11, 2, 2, 4, 1, 4, 9, 12, 7, 8, 4, 3], "percent_imaginary": 2.2}, "mean_frequency_cm-1": null, "zero_point_energy_meV_per_atom": null, "vibrational_entropy_J_per_K_mol_atoms": null, "isochoric_heat_capacity_J_per_K_mol_atoms": null}, "structure": {"cell": {"a": 3.707, "b": 13.98, "c": 9.779}, "sites": [["Cu", "4c", 0, 0.4616, 0.25], ["In", "4c", 0, 0.74, 0.25], ["Zr", "4a", 0, 0, 0], ["S", "4c", 0, 0.0631, 0.25], ["S", "8f", 0, 0.3756, 0.0522]], "relaxed_in": "r²SCAN", "starting_structure": "a calculated one from the Alexandria database"}, "ground_state": {"method": "r²SCAN", "program": "our DFT code", "energy_above_hull_meV_per_atom": 25, "magnetic_order": "none"}, "notes_on_the_results": {"notes": ["There are imaginary modes at 2 of the 6 wavevectors that were calculated. The lowest calculated mode is 18i cm⁻¹ at q = (1/2, 1/2, 0). It has 99% of its kinetic energy on In, and moves the atoms mostly along c. In moves furthest. So the crystal would probably distort at 0 K, unless zero-point motion prevents it. Heat can make such a structure stable, which harmonic phonons can't show.", "The optical frequencies at Γ are without the shift of the longitudinal modes, which takes none above the highest.", "The sums over the modes don't count as values, since they need every mode to be real. With every imaginary mode, which is 2.2% of all, taken as a real one of the same size, the sums over the zone give a mean frequency of 172 cm⁻¹, a zero-point energy of 31.9 meV per atom, and at 298 K an entropy of 37.1 and a heat capacity of 23.2 J/(K·mol of atoms)."]}, "run_times": {"this_property": ["Our DFT code, r²SCAN single point, 57 runs: from 11 s (12 atoms, 256 k-points) to 68 s (24 atoms, 128 k-points) on 16 vCPUs (AMD EPYC), summing to 36 min.", "Our DFT code, r²SCAN DFPT permittivity and Born charges with their ground state (12 atoms, 160 k-points, further k-points of its own for the field's response): 86 s on 16 vCPUs (AMD EPYC).", "phonopy, phonon spectrum and thermal properties from given force constants (12 atoms): 4 s on 4 vCPUs (AMD EPYC).", "phonopy, phonon density of states from given force constants (12 atoms): 3 s on 4 vCPUs (AMD EPYC).", "phonopy, phonon dispersion from given force constants (12 atoms): 2 s on 4 vCPUs (AMD EPYC).", "Together these used 10 vCPU-hours."]}}